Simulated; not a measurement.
{"formula": "La2MgAu4Sn", "space_group": "P-3m1", "property": "Bader charges", "method": {"name": "r²SCAN, with Bader's analysis of the density", "program": "our DFT code", "known_error": "In our tests on over 100 crystals, our DFT code's and VASP's mean charges of an element differed by 0.01 e in the median, and by about 0.3 e at most, in perchlorates, where our DFT code's match a calculation with all the electrons."}, "notes": ["Sites are numbered by element in the order of the structure's list, and are given only where an element's atoms differ by 0.05 e or more.", "A Bader charge is not an oxidation state: in a salt it's usually smaller, and in an alloy it also counts how the atoms share the space.", "Our own script averages the atoms' charges, and gives any maximum of the density on a bond between two like atoms of a non-metal or metalloid to those atoms.", "Electrons between the atoms, as in an electride, count as an atom's unless the density has a maximum there.", "The values leave out spin–orbit coupling."], "structure": {"cell": {"a": 4.799, "c": 9.536}, "sites": [["La", "2d", "1/3", "2/3", 0.2567], ["Mg", "1a", 0, 0, 0], ["Au", "2d", "1/3", "2/3", 0.6096], ["Au", "2d", "1/3", "2/3", 0.9285], ["Sn", "1b", 0, 0, 0.5]], "relaxed_in": "r²SCAN", "starting_structure": "a calculated one from the Open Quantum Materials Database"}, "values": {"mean_charges_e": {"La": 1.63, "Mg": 1.5, "Au": -1.19, "Sn": 0.01}, "charges_of_unlike_sites_e": {"Au1": -0.99, "Au2": -1.39}, "mean_basin_volumes_Å3": {"La": 21.9, "Mg": 7.9, "Au": 28.1, "Sn": 26.0}}, "ground_state": {"method": "r²SCAN", "program": "our DFT code", "energy_above_hull_meV_per_atom": 62, "magnetic_order": "none"}, "run_times": {"this_property": ["Our DFT code, r²SCAN single point with Bader charges (8 atoms, 576 k-points): 24 s on 4 vCPUs (AMD EPYC)."]}}